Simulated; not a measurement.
{"formula": "Eu2(AsO4)(CO3)", "space_group": "P-1", "property": "Mössbauer parameters", "of": {"nucleus": "151Eu"}, "method": {"name": "r²SCAN", "program": "dft", "known_error": "In our tests its isomer shifts missed 26 measured ones by 1.3 mm/s on average, of a range of 14."}, "notes": ["The parameters are for atoms at rest. Velocities are for the γ ray of 21.54 keV. The coupling is eQVzz, for the ground level's tabulated quadrupole moment Q of +903 mb (Stone, IAEA, INDC(NDS)-0833, 2021). A site's number counts its element's sites in the structure's order.", "The isomer shift is against EuF₃, from the density at the nucleus by a straight line that is fitted to the measured shifts of 26 sites. It spreads the shifts of Eu(II) about half as widely again as they are measured. For Eu(III) it has held only in oxides and a fluoride. Beside Cl and Br, r²SCAN left that ion partly divalent, and its shift 4 mm/s too low. We haven't compared this nucleus's calculated couplings with measured ones.", "Spin–orbit coupling is left out, which can move the gradients at and beside Eu. In our tests it moved some heavy elements' by next to nothing, and Bi's in Bi₂Se₃ by over half.", "The gradients are those of the magnetic state, whose order, uneven filling of the orbitals or slight distortion can give a site a gradient or an asymmetry that the structure's symmetry forbids.", "In a metal, Eu that is really trivalent or of intermediate valence can come out too nearly divalent, with a shift that is several mm/s too low.", "The remaining notes are on the crystal's structure and ground state.", "r²SCAN can make the volume of a compound of divalent Eu 5% too small. It also binds trivalent Eu too weakly, by about 0.6 eV for each Eu atom beyond its usual error, in our test against measurement.", "r²SCAN can choose the wrong magnetic order in a metal."], "caution": "The crystal's structure or ground state is in some doubt; see the notes after the results.", "structure": {"cell": {"a": 6.736, "b": 6.777, "c": 7.032, "alpha": 95.16, "beta": 117.22, "gamma": 91.21}, "sites": [["Eu", "2i", 0.2031, 0.3634, 0.2973], ["Eu", "2i", 0.2538, 0.1047, 0.7983], ["C", "2i", 0.3262, 0.5983, 0.77], ["As", "2i", 0.2516, 0.8508, 0.2745], ["O", "2i", -0.011, 0.2804, 0.9061], ["O", "2i", 0.1597, 0.0246, 0.4018], ["O", "2i", 0.1908, 0.7316, 0.7621], ["O", "2i", 0.2411, 0.4243, 0.665], ["O", "2i", 0.4077, 0.6893, 0.4371], ["O", "2i", 0.3793, 0.9763, 0.161], ["O", "2i", 0.4618, 0.3651, 0.124]], "relaxed_in": "r²SCAN", "starting_structure": "a guess, made by putting other elements into another crystal's structure, and relaxing or resizing it with learned potentials"}, "values": {"sites": {"Eu1": {"isomer_shift_mm_per_s": -6.8, "quadrupole_coupling_mm_per_s": null}, "Eu2": {"isomer_shift_mm_per_s": -6.4, "quadrupole_coupling_mm_per_s": null}}, "mean_isomer_shift_mm_per_s": -6.6}, "ground_state": {"method": "r²SCAN", "program": "dft", "energy_above_hull_meV_per_atom": 0, "magnetic_order": "ferromagnetic", "kind_of_order_is_decided_in_this_method": false}, "notes_on_the_results": {"notes": ["At Eu1 the calculation gives a quadrupole coupling eQVzz of +20.21 mm/s, from Vzz = +16.1 at 59° to its shortest bond (to O) and η = 0.45, with Vzz in 10²¹ V/m².", "At Eu2 the calculation gives a quadrupole coupling eQVzz of −7.76 mm/s, from Vzz = −6.17 at 48° to its shortest bond (to O) and η = 0.63, with Vzz in 10²¹ V/m².", "No quadrupole coupling is given as a value, since the f shell isn't half full, and this calculation can't be relied on for which of its orbitals are filled.", "No hyperfine field is given, since in our tests at Eu and Gd its contact part was 3 to 8 times the whole measured field.", "The remaining notes are on the crystal's structure and ground state.", "Its Eu has a moment of about 6 μB, which marks it as trivalent, or nearly so. The real trivalent ion has no moment in its ground state, since its orbital moment, which is left out here, cancels its spin. r²SCAN also puts its one empty majority-spin 4f level at or just above the Fermi level, which closes any real gap or makes it far too narrow.", "The magnetic order is undecided, since the lowest states are too close to rank with confidence.", "The ground state's Fermi level lies less than 0.1 eV above a gap of about 0.4 eV, with 2 electrons between them for every 22 atoms, and less than 0.1 eV below a gap of about 2.3 eV, with 2 holes between them for every 22 atoms. r²SCAN puts europium's filled 4f states too high, which often closes a gap, and then makes its magnetic order unreliable. In that functional the crystal's electrons nearly fill whole bands, so the real one may well be a semiconductor."]}, "run_times": {"this_property": ["r²SCAN single point with electric field gradients, 2 runs (22 atoms, spin-polarised): 4.5 min (336 k-points) and 7.9 min (720 k-points) on 16 vCPUs (AMD EPYC)."]}}